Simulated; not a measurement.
{"series": "Guests put into the same voids of amorphous Ir₄₅Ta₅₅, in which only the guest changes", "guest": "Nb", "host": "amorphous Ir₄₅Ta₅₅", "what": "One extra Nb atom, put in turn into each cell's roomiest void and the roomiest that lies 4.5 Å or more from that, and the lowest way that was found out of the place in which it comes to rest. That can be the site of a host atom, which it has pushed away. These are single hops, often uphill or with neighbours moving too, and not a path across the film.", "method": "Plane-wave PAW DFT in our DFT code, in neutral cells at the host's own lattice, with a Gaussian smearing of 0.1 eV and no vibrational terms. r²SCAN relaxed the atoms to about 0.025 eV/Å, and ran climbing-image elastic bands to 0.06, at the one k-point (¼, ¼, ¼) and without the program's default test that a top has only one unstable direction. Its energies are single points with a search for lower electronic states, on a shifted 2×2×2 mesh, with a smooth cutoff centred on 570 eV, and are extrapolated to no smearing. PBEsol and RPBE have the same structures, scaled to the host's volume in that functional, with no relaxation or search of their own, so a very low barrier can come out negative. They start from r²SCAN's state, or for a foreign guest from V to Ni afresh, with a moment on it.", "search": "The learned potential PET-MAD-S 1.6 let the guest fall, up to six times, to any lower state that it found within 2 Å or behind a barrier under 0.3 eV. It then pulled it in up to 16 directions until it rested in a well 2 Å or more away, and relaxed up to six of those paths. r²SCAN ran up to four of the lowest. From r²SCAN's start, another learned potential then made bands to up to 32 points around the guest, and r²SCAN ran up to three of the lowest. Where r²SCAN met a lower start, both searches proposed again from there, for up to six rounds in all. r²SCAN's lowest band from the last start that moves the guest 1.8 Å or more is given, with any that ends in a well preferred. In 1 of the voids a like guest's result pointed to a much lower path or site, so its path, or its whole structure with this guest in its place, was tried too, with more rounds from any lower start. ", "definitions": "The solution energy is the cell's with the guest, less the host's and that of an atom of the guest's element. Where the host relaxed to a lower state once the guest was taken out, that state is the reference (host_settled_by_eV). The barrier is the path's top over its start, and the top over the element is the sum of those two. Any settling of the glass along the path counts in its top and end. An element's reference is its crystal, relaxed in each functional: body-centred cubic Nb. A rate is (kT/h) exp(−barrier/kT), with that prefactor assumed, for a guest that is already at the start. It ignores the hop back, and so is no rate of diffusion. Neighbours lie within 0.45 Å of the sum of the two covalent radii. Charges and volumes are Bader's, and are null where the program warned of unstable basins at or beside the guest, and for Be, whose charges proved erratic. Moments are Hirshfeld's, and in a host that is otherwise no magnet a small one on the cell alone may be an artefact. atoms_near lists those within 3.6 Å of the guest, by their x, y and z from it in Å. band is at the one k-point, and gives each image's distance of the guest from its start in Å, and its energy in eV. Of the other bands, an unfinished one was usually stopped as too high, so its top is no saddle, and one to no well ends under 0.05 eV below its top. band's_warnings are the program's own codes. estimated_change_at_a_relaxed_volume_eV comes from the pressures and the bulk modulus, and isn't included in any value.", "lab_check": "This missed its check. In 16 scored cases in glasses of metals alone, the main method's mean barrier was on average 48% from the measured activation energy of diffusion (Hahn et al., 1987; Dörner and Mehrer, 1991; Sharma et al., 1994; Faupel et al., 2003; Rigoni et al., 2024), and too low in all, where our mark was 20%. So these single hops' barriers and rates shouldn't be taken for those of long-range diffusion. Changes between guests in one glass were off by a mean of 0.18 eV, or 65% of their measured size, and 8 of the 8 over 0.3 eV had the right sign. Ag's mean barrier in CuZr was 32% over a doubtful measurement that we had set aside beforehand. No solution energy was checked.", "known_errors": "Sites differ, so in nitrides and carbides a case's mean solution energy has a standard error of about 0.24 eV (34% of its typical size), and its mean barrier one of 0.23 eV (18%). In other hosts those are 0.16 eV (26%) and 0.18 eV (16%). A missed path leaves a barrier too high, and a missed site leaves a solution energy too high and usually its barrier too low. A settling of the glass that no run exposed counts as binding, and leaves a solution energy too low. The later rounds of the search lowered the first round's top by over 0.1 eV in 161 of 791 voids. In 5% of hops the motion across the top is chiefly the host's, so the barrier of the guest's own step may differ. In 15 cases, a search twice as hard from another seed moved 90 solution energies by a mean of 0.24 eV (31% of their mean size): 22 down and 14 up by over 0.1 eV, and at worst by 2.0. It moved 88 barriers by a mean of 0.29 eV (22% of their mean size): 22 down and 24 up by over 0.1 eV, and at worst by 2.5. It moved those 15 cases' mean barriers by a mean of 0.16 eV (12% of their mean size). Going from the one k-point to the mesh moved 1309 barriers of voids and vacancies by a mean of 0.05 eV (5% of their mean size), and a 3×3×3 mesh then moved 16 voids' barriers by a mean of 0.02 eV (1% of their mean size). VASP's r²SCAN, on the same structures, differed from 23 barriers by a mean of 0.005 eV (0.5% of their mean size). The test of a top's order left 13 voids' barriers unchanged, 12 of them in metallic glasses. Three more, in trial cells of nitrides, gave no comparison, as the repeat found a lower start. No larger cell was tried.", "the_host": {"cells": "3 periodic cells with no surface, chosen from four or five for a low energy and no strong Bragg peak, though so small a cell can be partly ordered or demixed. Learned potentials quenched them from the melt (NEP89, under 1 GPa, at about 40 and 100 K/ps; PET-MAD-S 1.6 at about 70 K/ps). The learned PET-MAD-S 1.6 annealed each briefly and kept whichever of 630 or more local disturbances, swaps of unlike atoms among them, lowered it, and r²SCAN relaxed it to about zero stress. Such a glass can still settle further, and a deposited film can be more porous, less pure or crystalline.", "atoms_in_a_cell": {"Ir": 45, "Ta": 55}, "in_r²SCAN_without_spin": {"density_g_cm3": 18.39, "one_cell's_rough_bulk_modulus_GPa": 260, "states_at_the_Fermi_level_per_eV_and_atom": 0.63, "mean_Bader_charges_e": {"Ir": -1.43, "Ta": 1.17}}}, "over_the_voids": {"solution_energy_eV": {"count": 6, "mean": {"r²SCAN": 0.46, "PBEsol": 0.2, "RPBE": 0.39}, "r²SCAN's_range": [-0.27, 1.07], "r²SCAN's_standard_error": 0.2, "methods'_agreement_beyond_0.05_eV": {"on_each_member's_sign": {"agree": 5, "disagree": 0, "too_close_to_tell": 1}, "on_each_pair's_order": {"agree": 14, "disagree": 0, "too_close_to_tell": 1}}}, "barrier_eV": {"count": 6, "mean": {"r²SCAN": 1.64, "PBEsol": 1.69, "RPBE": 1.55}, "r²SCAN's_range": [0.77, 3.3], "r²SCAN's_standard_error": 0.39, "methods'_agreement_beyond_0.05_eV": {"on_each_member's_sign": {"agree": 6, "disagree": 0}, "on_each_pair's_order": {"agree": 14, "disagree": 1}}}, "top_over_the_element_eV": {"count": 6, "mean": {"r²SCAN": 2.1, "PBEsol": 1.9, "RPBE": 1.94}, "r²SCAN's_range": [1.02, 3.03], "r²SCAN's_standard_error": 0.32, "methods'_agreement_beyond_0.05_eV": {"on_each_member's_sign": {"agree": 6, "disagree": 0}, "on_each_pair's_order": {"agree": 15, "disagree": 0}}}}, "voids": [{"cell": 1, "took_the_site_of_a_host_atom": "Ir", "solution_energy_eV": {"r²SCAN": 1.07, "PBEsol": 0.95, "RPBE": 1.02}, "barrier_eV": {"r²SCAN": 1.72, "PBEsol": 1.49, "RPBE": 1.56}, "top_over_the_element_eV": {"r²SCAN": 2.79, "PBEsol": 2.44, "RPBE": 2.58}, "end_over_start_eV": {"r²SCAN": -0.22, "PBEsol": -0.33, "RPBE": -0.18}, "log10_of_the_hop's_rate_per_s": {"100 °C": {"r²SCAN": -10.4, "PBEsol": -7.2, "RPBE": -8.1, "spread": 3.2}, "400 °C": {"r²SCAN": 0.2, "PBEsol": 2.0, "RPBE": 1.5, "spread": 1.8}}, "in_r²SCAN": {"start's_distance_from_the_void_Å": 1.2, "at_the_start": {"neighbours": {"Ir": {"count": 2, "shortest_Å": 2.54, "mean_Å": 2.87}, "Ta": {"count": 10, "shortest_Å": 2.53, "mean_Å": 3.0}}, "charge_e": 0.36, "volume_Å³": 16.2, "moment_μB": 0.0, "atoms_near": "Ta -0.06 -0.03 2.53; Ir -0.60 1.86 -1.63; Ta -0.63 -1.80 -1.92; Ta 1.81 0.14 -2.21; Ta 2.61 0.61 1.01; Ta -2.12 -2.09 0.61; Ta 0.61 -3.01 0.45; Ta -2.66 -0.01 -1.64; Ta -1.19 2.77 0.90; Ir 2.63 -1.71 -0.61; Ta 1.54 2.87 -0.31; Ta -3.09 0.60 1.16; Ir 2.13 -1.77 2.27"}, "host_atoms_displaced_over_1_Å_at_the_start": {"Ir": 1}, "rise_in_the_cell's_pressure_on_insertion_GPa": 2.53, "estimated_change_at_a_relaxed_volume_eV": {"solution_energy": -0.13, "barrier": 0.02}, "at_the_top": {"neighbours": {"Ir": {"count": 3, "shortest_Å": 2.52, "mean_Å": 2.67}, "Ta": {"count": 7, "shortest_Å": 2.62, "mean_Å": 2.92}}, "charge_e": 0.43, "volume_Å³": 15.7, "moment_μB": 0.0, "atoms_near": "Ir -1.74 1.45 -1.09; Ir 1.52 -1.85 -0.83; Ta 0.53 0.42 -2.53; Ta -1.38 0.25 2.24; Ta 1.83 0.94 2.02; Ta 0.55 2.84 -0.14; Ta -0.64 -2.83 0.39; Ir 0.89 -1.68 2.27; Ta -1.77 -1.48 -1.89; Ta 3.27 0.33 -1.08"}, "moving_most_across_the_top": "the guest", "at_the_end": {"neighbours": {"Ir": {"count": 6, "shortest_Å": 2.82, "mean_Å": 3.01}, "Ta": {"count": 9, "shortest_Å": 2.71, "mean_Å": 3.17}}, "charge_e": 0.83, "volume_Å³": 15.0, "moment_μB": 0.0}, "jump_Å": 2.6, "neighbours_left_behind": 6, "other_atoms_that_moved_over_1_Å": ["Ta 2.4", "Ir 1.8"], "band": [[0.0, 0.0], [0.2, 0.16], [0.5, 0.79], [1.0, 1.48], [1.3, 1.76], [1.7, 1.56], [2.2, 1.08], [2.5, 0.14], [2.6, -0.21]], "other_bands'_tops_eV": ["1.76", "2.39 (unfinished)", "2.66 (unfinished)"], "moved_with_spin": false, "rise_in_the_cell's_pressure_from_start_to_top_GPa": -0.16}}, {"cell": 1, "solution_energy_eV": {"r²SCAN": 0.93, "PBEsol": 0.68, "RPBE": 0.89}, "barrier_eV": {"r²SCAN": 1.09, "PBEsol": 1.17, "RPBE": 1.04}, "top_over_the_element_eV": {"r²SCAN": 2.03, "PBEsol": 1.85, "RPBE": 1.92}, "end_over_start_eV": {"r²SCAN": 0.71, "PBEsol": 0.87, "RPBE": 0.71}, "log10_of_the_hop's_rate_per_s": {"100 °C": {"r²SCAN": -1.9, "PBEsol": -3.0, "RPBE": -1.1, "spread": 1.9}, "400 °C": {"r²SCAN": 5.0, "PBEsol": 4.4, "RPBE": 5.4, "spread": 1.0}}, "in_r²SCAN": {"start's_distance_from_the_void_Å": 0.9, "at_the_start": {"neighbours": {"Ir": {"count": 5, "shortest_Å": 2.7, "mean_Å": 2.83}, "Ta": {"count": 8, "shortest_Å": 2.5, "mean_Å": 2.98}}, "charge_e": 0.52, "volume_Å³": 14.1, "moment_μB": 0.0, "atoms_near": "Ta -2.09 -0.70 1.19; Ta 1.82 0.53 -1.67; Ir -0.48 2.41 -1.11; Ta -1.49 -0.11 -2.25; Ta 0.67 0.05 2.64; Ir 0.58 -1.99 -1.80; Ir 1.45 2.25 0.73; Ir -1.07 1.93 1.80; Ta 0.40 -2.64 1.06; Ir -1.78 -2.44 -0.72; Ta 3.14 0.44 0.92; Ta -2.92 2.06 -0.19"}, "host_atoms_displaced_over_1_Å_at_the_start": {}, "rise_in_the_cell's_pressure_on_insertion_GPa": 2.04, "estimated_change_at_a_relaxed_volume_eV": {"solution_energy": -0.09, "barrier": -0.04}, "at_the_top": {"neighbours": {"Ir": {"count": 4, "shortest_Å": 2.88, "mean_Å": 3.08}, "Ta": {"count": 7, "shortest_Å": 2.51, "mean_Å": 2.81}}, "charge_e": 0.35, "volume_Å³": 15.6, "moment_μB": 0.0, "atoms_near": "Ta -0.67 -2.42 0.10; Ta -0.28 1.14 2.26; Ta 2.42 1.10 0.17; Ta 0.88 1.08 -2.33; Ta -2.76 0.04 0.29; Ir 0.60 2.82 0.05; Ir -0.26 -1.43 -2.51; Ta 2.13 -1.52 -1.31; Ir -1.76 -1.32 2.31; Ir -1.94 2.52 1.00; Ir -1.39 2.74 -1.72; Ta -2.14 0.53 -2.77"}, "moving_most_across_the_top": "the guest", "at_the_end": {"neighbours": {"Ir": {"count": 5, "shortest_Å": 2.82, "mean_Å": 3.04}, "Ta": {"count": 7, "shortest_Å": 2.41, "mean_Å": 2.76}}, "charge_e": 0.22, "volume_Å³": 15.3, "moment_μB": 0.0}, "jump_Å": 2.13, "neighbours_left_behind": 5, "other_atoms_that_moved_over_1_Å": [], "band": [[0.0, 0.0], [0.3, 0.2], [0.7, 0.76], [1.2, 1.14], [1.7, 0.98], [1.9, 0.84], [2.1, 0.75]], "other_bands'_tops_eV": ["1.14", "1.74 (unfinished)", "1.79 (unfinished)", "1.81 (unfinished)", "1.81 (unfinished)"], "moved_with_spin": false, "rise_in_the_cell's_pressure_from_start_to_top_GPa": 0.48}}, {"cell": 2, "solution_energy_eV": {"r²SCAN": 0.25, "PBEsol": 0.06, "RPBE": 0.16}, "barrier_eV": {"r²SCAN": 0.77, "PBEsol": 0.9, "RPBE": 0.76}, "top_over_the_element_eV": {"r²SCAN": 1.02, "PBEsol": 0.95, "RPBE": 0.92}, "end_over_start_eV": {"r²SCAN": 0.51, "PBEsol": 0.67, "RPBE": 0.5}, "log10_of_the_hop's_rate_per_s": {"100 °C": {"r²SCAN": 2.5, "PBEsol": 0.8, "RPBE": 2.6, "spread": 1.8}, "400 °C": {"r²SCAN": 7.4, "PBEsol": 6.4, "RPBE": 7.5, "spread": 1.1}}, "in_r²SCAN": {"start's_distance_from_the_void_Å": 0.3, "at_the_start": {"neighbours": {"Ir": {"count": 5, "shortest_Å": 2.53, "mean_Å": 2.73}, "Ta": {"count": 6, "shortest_Å": 2.67, "mean_Å": 2.87}}, "charge_e": 0.78, "volume_Å³": 14.2, "moment_μB": 0.0, "atoms_near": "Ir 1.28 2.18 -0.06; Ir 2.51 -0.30 0.62; Ta -0.61 -0.47 -2.55; Ir -1.81 -2.03 -0.16; Ta -2.30 0.42 1.43; Ir -0.62 -1.48 2.34; Ta 0.95 -2.63 0.65; Ta 0.73 0.94 2.70; Ir -2.73 0.38 -1.10; Ta -1.17 2.63 -0.85; Ta 2.26 0.41 -1.95"}, "host_atoms_displaced_over_1_Å_at_the_start": {"Ir": 1}, "rise_in_the_cell's_pressure_on_insertion_GPa": 2.52, "estimated_change_at_a_relaxed_volume_eV": {"solution_energy": -0.11, "barrier": -0.06}, "at_the_top": {"neighbours": {"Ir": {"count": 7, "shortest_Å": 2.55, "mean_Å": 2.93}, "Ta": {"count": 6, "shortest_Å": 2.66, "mean_Å": 3.05}}, "charge_e": 0.98, "volume_Å³": 14.1, "moment_μB": 0.0, "atoms_near": "Ir 2.36 0.59 0.77; Ir -2.25 -1.28 0.00; Ta -0.87 0.63 -2.44; Ta 1.50 -1.85 1.36; Ir -0.91 -0.89 2.46; Ir 0.69 2.76 0.04; Ir -0.56 -2.26 -1.73; Ta 2.08 1.31 -1.78; Ta -2.34 1.26 1.51; Ta 0.59 1.42 2.77; Ir -2.98 1.26 -0.95; Ir 1.57 -1.36 -2.81"}, "moving_most_across_the_top": "the guest", "at_the_end": {"neighbours": {"Ir": {"count": 6, "shortest_Å": 2.57, "mean_Å": 2.81}, "Ta": {"count": 6, "shortest_Å": 2.62, "mean_Å": 2.99}}, "charge_e": 0.91, "volume_Å³": 13.6, "moment_μB": 0.0}, "jump_Å": 1.81, "neighbours_left_behind": 4, "other_atoms_that_moved_over_1_Å": ["Ta 1.2"], "band": [[0.0, 0.0], [0.1, 0.08], [0.3, 0.48], [0.6, 0.77], [0.9, 0.83], [1.3, 0.6], [1.6, 0.38], [1.7, 0.41], [1.8, 0.5], [1.8, 0.47]], "band's_warnings": ["neb_end_point"], "other_bands'_tops_eV": ["2.62 (unfinished)", "2.66 (unfinished)", "2.89 (unfinished)", "3.39 (unfinished)", "2.46 (unfinished)"], "moved_with_spin": false, "rise_in_the_cell's_pressure_from_start_to_top_GPa": 0.61}}, {"cell": 2, "took_the_site_of_a_host_atom": "Ir", "solution_energy_eV": {"r²SCAN": 0.22, "PBEsol": 0.04, "RPBE": 0.14}, "barrier_eV": {"r²SCAN": 2.07, "PBEsol": 2.27, "RPBE": 2.03}, "top_over_the_element_eV": {"r²SCAN": 2.29, "PBEsol": 2.31, "RPBE": 2.18}, "end_over_start_eV": {"r²SCAN": 1.75, "PBEsol": 2.04, "RPBE": 1.76}, "log10_of_the_hop's_rate_per_s": {"100 °C": {"r²SCAN": -15.0, "PBEsol": -17.8, "RPBE": -14.6, "spread": 3.2}, "400 °C": {"r²SCAN": -2.3, "PBEsol": -3.9, "RPBE": -2.1, "spread": 1.8}}, "in_r²SCAN": {"start's_distance_from_the_void_Å": 2.3, "at_the_start": {"neighbours": {"Ir": {"count": 4, "shortest_Å": 2.57, "mean_Å": 2.87}, "Ta": {"count": 8, "shortest_Å": 2.71, "mean_Å": 2.93}}, "charge_e": 0.65, "volume_Å³": 14.8, "moment_μB": 0.0, "atoms_near": "Ir -0.83 0.06 -2.43; Ta 1.34 -1.56 -1.77; Ir 0.42 -2.65 0.48; Ta -1.72 -0.33 2.12; Ta 0.53 1.66 2.18; Ta 1.06 2.57 -0.62; Ta 1.27 -1.23 2.39; Ir -2.95 0.29 -0.30; Ta -1.79 2.39 0.58; Ta 2.95 0.54 0.87; Ta -2.06 -2.38 -0.50; Ir 2.07 0.86 -2.30"}, "host_atoms_displaced_over_1_Å_at_the_start": {"Ir": 3}, "rise_in_the_cell's_pressure_on_insertion_GPa": 2.43, "estimated_change_at_a_relaxed_volume_eV": {"solution_energy": -0.1, "barrier": -0.14}, "at_the_top": {"neighbours": {"Ir": {"count": 4, "shortest_Å": 2.68, "mean_Å": 2.93}, "Ta": {"count": 7, "shortest_Å": 2.77, "mean_Å": 3.0}}, "charge_e": 0.74, "volume_Å³": 16.0, "moment_μB": 0.0, "atoms_near": "Ir -0.02 0.70 -2.59; Ta 1.30 2.06 1.33; Ir -2.43 0.97 -0.98; Ta -0.87 -2.27 -1.41; Ta -2.28 0.22 1.65; Ta 2.27 -0.77 1.53; Ir 1.50 -2.48 -0.13; Ta -1.14 2.89 -0.14; Ta 1.97 -0.92 -2.29; Ir -2.94 -1.63 0.04; Ta 1.63 2.68 -1.46"}, "moving_most_across_the_top": "Ta, 2.8 Å from the guest", "at_the_end": {"neighbours": {"Ir": {"count": 7, "shortest_Å": 2.72, "mean_Å": 3.06}, "Ta": {"count": 8, "shortest_Å": 2.84, "mean_Å": 3.19}}, "charge_e": 0.96, "volume_Å³": 15.4, "moment_μB": 0.0}, "jump_Å": 2.19, "neighbours_left_behind": 3, "other_atoms_that_moved_over_1_Å": ["Ta 2.2", "Ir 1.0"], "band": [[0.0, 0.0], [0.1, 0.32], [0.2, 0.47], [0.2, 0.9], [0.5, 1.71], [1.0, 1.98], [1.2, 1.99], [1.4, 1.86], [1.5, 1.74], [1.9, 1.8], [2.2, 1.75]], "band's_warnings": ["neb_end_point"], "other_bands'_tops_eV": ["3.02 (unfinished)", "4.38 (unfinished)"], "moved_with_spin": false, "rise_in_the_cell's_pressure_from_start_to_top_GPa": 1.21}}, {"cell": 3, "solution_energy_eV": {"r²SCAN": 0.55, "PBEsol": 0.35, "RPBE": 0.49}, "barrier_eV": {"r²SCAN": 0.88, "PBEsol": 0.76, "RPBE": 0.76}, "top_over_the_element_eV": {"r²SCAN": 1.43, "PBEsol": 1.11, "RPBE": 1.25}, "end_over_start_eV": {"r²SCAN": 0.65, "PBEsol": 0.5, "RPBE": 0.55}, "log10_of_the_hop's_rate_per_s": {"100 °C": {"r²SCAN": 1.0, "PBEsol": 2.6, "RPBE": 2.7, "spread": 1.7}, "400 °C": {"r²SCAN": 6.6, "PBEsol": 7.5, "RPBE": 7.5, "spread": 0.9}}, "in_r²SCAN": {"start's_distance_from_the_void_Å": 2.1, "at_the_start": {"neighbours": {"Ir": {"count": 5, "shortest_Å": 2.51, "mean_Å": 2.82}, "Ta": {"count": 7, "shortest_Å": 2.72, "mean_Å": 3.02}}, "charge_e": 0.91, "volume_Å³": 14.3, "moment_μB": 0.0, "atoms_near": "Ir 0.38 2.39 -0.67; Ir 1.54 -0.93 1.81; Ta -2.64 -0.19 0.63; Ta 2.73 0.48 -0.61; Ta 1.37 -1.90 -1.62; Ir -1.06 -2.49 0.94; Ir -1.55 2.22 1.24; Ta -1.77 -1.66 -1.78; Ta -2.04 1.70 -1.52; Ta 1.84 1.73 1.89; Ir -0.60 0.26 -3.10; Ta -0.83 -0.97 3.28"}, "host_atoms_displaced_over_1_Å_at_the_start": {"Ir": 2}, "rise_in_the_cell's_pressure_on_insertion_GPa": 2.06, "estimated_change_at_a_relaxed_volume_eV": {"solution_energy": -0.08, "barrier": -0.04}, "at_the_top": {"neighbours": {"Ir": {"count": 5, "shortest_Å": 2.51, "mean_Å": 2.7}, "Ta": {"count": 7, "shortest_Å": 2.71, "mean_Å": 3.06}}, "charge_e": 0.82, "volume_Å³": 13.6, "moment_μB": 0.0, "atoms_near": "Ir -1.92 1.32 -0.92; Ir 0.93 -0.48 2.35; Ir 1.31 -2.23 -0.51; Ir 0.12 -0.42 -2.63; Ta 2.65 0.50 0.34; Ta -1.37 1.38 1.95; Ta 0.47 2.71 -0.59; Ta -0.92 -2.26 1.49; Ta -2.06 -1.57 -1.41; Ir -2.93 -0.55 0.92; Ta 1.11 2.45 2.33"}, "moving_most_across_the_top": "the guest", "at_the_end": {"neighbours": {"Ir": {"count": 5, "shortest_Å": 2.43, "mean_Å": 2.65}, "Ta": {"count": 6, "shortest_Å": 2.69, "mean_Å": 2.9}}, "charge_e": 0.83, "volume_Å³": 13.3, "moment_μB": 0.0}, "jump_Å": 2.84, "neighbours_left_behind": 6, "other_atoms_that_moved_over_1_Å": ["Ir 1.3", "Ir 1.2", "Ta 1.1"], "band": [[0.0, 0.0], [0.3, 0.64], [1.0, 0.79], [1.3, 0.54], [1.3, 0.56], [1.7, 0.95], [1.7, 0.74], [1.7, 0.63], [1.7, 0.56], [2.4], [2.8, 0.75]], "other_bands'_tops_eV": ["1.70 (unfinished)", "2.55 (unfinished)", "2.71 (unfinished)"], "moved_with_spin": false, "rise_in_the_cell's_pressure_from_start_to_top_GPa": 0.4}}, {"cell": 3, "took_the_site_of_a_host_atom": "Ir", "solution_energy_eV": {"r²SCAN": -0.27, "PBEsol": -0.87, "RPBE": -0.34}, "barrier_eV": {"r²SCAN": 3.3, "PBEsol": 3.57, "RPBE": 3.14}, "top_over_the_element_eV": {"r²SCAN": 3.03, "PBEsol": 2.7, "RPBE": 2.8}, "end_over_start_eV": {"r²SCAN": 2.5, "PBEsol": 2.81, "RPBE": 2.41}, "log10_of_the_hop's_rate_per_s": {"100 °C": {"r²SCAN": -31.6, "PBEsol": -35.4, "RPBE": -29.5, "spread": 5.9}, "400 °C": {"r²SCAN": -11.5, "PBEsol": -13.6, "RPBE": -10.3, "spread": 3.3}}, "in_r²SCAN": {"start's_distance_from_the_void_Å": 2.2, "at_the_start": {"neighbours": {"Ir": {"count": 8, "shortest_Å": 2.75, "mean_Å": 3.0}, "Ta": {"count": 7, "shortest_Å": 2.65, "mean_Å": 3.12}}, "charge_e": 1.12, "volume_Å³": 14.1, "moment_μB": 0.0, "atoms_near": "Ta -0.10 -2.63 -0.31; Ir 1.77 1.96 0.74; Ir -0.75 -1.41 2.28; Ta -0.78 2.66 0.81; Ir -1.13 1.78 -2.02; Ir -2.61 -1.33 0.23; Ir 0.95 -1.35 -2.51; Ir 2.57 0.60 -1.44; Ta -1.57 -0.84 -2.49; Ta 0.94 0.64 2.86; Ir 1.87 -2.00 1.73; Ta -3.03 1.22 -0.43; Ta 2.61 -1.91 -0.70; Ir -2.57 0.76 2.06; Ta 1.11 2.88 -1.73"}, "host_atoms_displaced_over_1_Å_at_the_start": {"Ir": 4, "Ta": 1}, "rise_in_the_cell's_pressure_on_insertion_GPa": 1.71, "estimated_change_at_a_relaxed_volume_eV": {"solution_energy": -0.06, "barrier": -0.12}, "at_the_top": {"neighbours": {"Ir": {"count": 4, "shortest_Å": 2.52, "mean_Å": 2.67}, "Ta": {"count": 7, "shortest_Å": 2.69, "mean_Å": 3.21}}, "charge_e": 1.02, "volume_Å³": 15.2, "moment_μB": 0.0, "atoms_near": "Ir 2.48 -0.46 0.15; Ir 1.02 1.43 1.85; Ir -0.63 0.13 -2.51; Ta -1.40 -0.57 2.22; Ta -2.70 -0.24 -0.85; Ir -1.68 -2.48 0.07; Ta 1.75 1.09 -2.24; Ta 1.70 -1.30 2.55; Ta -2.68 1.98 0.82; Ta -1.57 2.50 -1.82"}, "moving_most_across_the_top": "the guest", "at_the_end": {"neighbours": {"Ir": {"count": 5, "shortest_Å": 2.63, "mean_Å": 2.85}, "Ta": {"count": 7, "shortest_Å": 2.7, "mean_Å": 3.07}}, "charge_e": 0.92, "volume_Å³": 15.4, "moment_μB": 0.0}, "jump_Å": 2.72, "neighbours_left_behind": 9, "other_atoms_that_moved_over_1_Å": ["Ta 2.7", "Ir 2.0", "Ta 1.2", "Ta 1.1", "Ir 1.0"], "band": [[0.0, 0.0], [0.4, 2.09], [0.3, 2.54], [0.5, 1.66], [0.4, 1.9], [1.9, 3.27], [2.7, 2.47]], "other_bands'_tops_eV": ["4.31", "3.48 (unfinished)", "3.67 (unfinished)"], "moved_with_spin": false, "rise_in_the_cell's_pressure_from_start_to_top_GPa": 1.31}}], "run_times": ["a search for paths on the learned potential PET-MAD-S 1.6 (101 atoms): 4,964 s on 16 vCPUs (Intel Xeon).", "r²SCAN relaxations and elastic bands in our DFT code, for a guest in a void, 16 runs (101 atoms): 56 to 212 s each on one H100.", "searches for saddles and their ends with a learned potential, and not DFT, 7 runs (101 atoms): 7 to 62 s each on one shared H100.", "searches for lower electronic states, and single points in r²SCAN, PBEsol and RPBE, in our DFT code, 7 runs (100 to 101 atoms): 60 to 217 s each on one H100.", "a search for paths on the learned potential PET-MAD-S 1.6, 2 runs (101 atoms): 1,287 to 2,387 s each on 4 vCPUs (AMD EPYC).", "r²SCAN relaxation of an element's crystal in our DFT code (1 atoms): 24 s on 8 vCPUs (AMD EPYC).", "PBEsol relaxation of an element's crystal in our DFT code (1 atoms): 13 s on 8 vCPUs (AMD EPYC).", "RPBE relaxation of an element's crystal in our DFT code (1 atoms): 14 s on 8 vCPUs (AMD EPYC).", "searches for lower electronic states, and single points in r²SCAN, PBEsol and RPBE, in our DFT code, 2 runs (100 atoms): 58 to 59 s each on one H200."]}